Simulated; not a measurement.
{"formula": "La2Bi2O7", "space_group": "Fd-3m", "property": "phonon-limited electrical resistivity", "method": {"name": "An attempt at harmonic phonons and their coupling to the electrons by linear response in r²SCAN, without spin–orbit coupling", "program": "dft", "known_error": "In our tests, several metals that have been made had an imaginary phonon in PBEsol, and of the 48 that didn't, three had one in r²SCAN."}, "caution": "The crystal's structure or ground state is in some doubt; see the notes after the results.", "structure": {"origin_choice": 2, "cell": {"a": 11.169}, "sites": [["La", "16c", 0, 0, 0], ["Bi", "16d", 0.5, 0.5, 0.5], ["O", "8a", 0.125, 0.125, 0.125], ["O", "48f", 0.409, 0.125, 0.125]], "relaxed_in": "r²SCAN", "starting_structure": "a calculated one from the Materials Project"}, "values": {"resistivity_300K_microohm_cm": null}, "ground_state": {"method": "r²SCAN", "program": "dft", "energy_above_hull_meV_per_atom": 59, "magnetic_order": "none"}, "notes_on_the_results": {"notes": ["No value is given. In r²SCAN it has an imaginary harmonic phonon, of 47.7i meV at Γ. The crystal may distort, or be held by its atoms' own motion, or the functional may be wrong. Over the three modes of that frequency, O has 100% of the atoms' mean square displacement. Of the mean square motion between O and its nearest neighbours (La and Bi), 53% is along the bonds and the rest across them. Spin–orbit coupling is left out, which may matter with Bi.", "The remaining notes are on the crystal's structure and ground state.", "Learned potentials relaxed some other structures of this formula and put them higher, and DFT didn't calculate them, so one may still be lower.", "By the formula's charges, its Bi has a partly filled s shell, so in the real crystal those ions may split into two valences and open a gap. In our tests BaBiO₃, SrBiO₃ and BiO₂ were metals with one Bi site, but had gaps in lower forms with two."]}, "run_times": {"this_property": ["r²SCAN single point, 2 runs (22 atoms): 9 s (3×3×3 k-mesh) and 19 s (7×7×7 k-mesh) on 4 vCPUs (AMD EPYC).", "r²SCAN relaxation (22 atoms, 5×5×5 k-mesh, 2 steps): 6 s on 16 vCPUs (AMD EPYC).", "r²SCAN DFPT electron–phonon coupling with its ground state, Boltzmann resistivity and Eliashberg equations, stopped early after an imaginary phonon (22 atoms, 108 k-points, 4-point q-mesh): 4.1 min on 60 vCPUs (Intel Xeon).", "Together these used 4.1 vCPU-hours."]}}